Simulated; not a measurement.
{"reaction": "[B(OSiMe3)3]2 → 2 B(OSiMe3)3", "what": "Splitting the dimer of tris(trimethylsiloxy)borane, in the gas", "ligands": {"OSiMe3": "trimethylsiloxo"}, "about": "Each species is calculated as one uncharged molecule in vacuum, in its lowest form found, whatever its form in a real solid, liquid or vapour. Molecules are chosen to fill series, and some have never been made.", "series": ["Splitting the dimer of M(OSiMe3)3, in the gas", "Splitting the dimer of BZ3, in the gas"], "method": {"program": "The DFT code, in Gaussian basis sets, with all electrons and scalar relativity (X2C).", "structures": "Shapes, conformers and spins were searched with the learned potential OrbMol-v2. The lowest few of each spin were then relaxed in PBE0-D3(BJ), which also gave the harmonic vibrations. That used x2c-TZVPPall on C and H, and the energies' basis on other atoms.", "energies": "Single points on those structures, each with a search for lower electronic states, in x2c-TZVPPall (quadruple zeta from K on) with added diffuse functions, and with no counterpoise correction. Open shells are unrestricted, and so is a singlet where that lowers it. Each species has the spin that is lowest in ωB97M-V, which is the main method. ωB97M(2) is a double hybrid.", "thermal_terms": "An ideal gas at 1 bar, of rigid rotors with PBE0-D3(BJ)'s unscaled harmonic vibrations. The entropy of modes under about 100 cm⁻¹ is damped by Grimme's formula. Only one conformer counts, so entropies and free energies of floppy molecules are rough. All the methods share these terms, and the spin–orbit shift.", "charges_and_bond_orders": "Intrinsic charges and spin populations come from the DFT code's own form of intrinsic atomic orbitals, and bond orders are Wiberg–Mayer indices in similar orbitals.", "spin_orbit_coupling": "Only degenerate radicals' first-order lowering is counted, from their PBE0 orbitals, or for a free atom from the DFT code's built-in PBE atom."}, "check_against_measurements": "This reaction counts as unchecked, as the check had too few cases like it. On 20 measured enthalpies of splitting dimers (halides of Li, Na, K, Al, Ga, In, Sn and Fe, and Al2Me6), ωB97M-V is off by a mean of 5 kJ/mol (3.1%), and passes the marks that were set beforehand.", "check_of_the_search": "Of 139 random reactions that were searched again, with 2.5 times the effort and other random starts, 0 of 263 species and 2 of 32 saddles came out over 4 kJ/mol lower. The largest fall in a barrier was 41 kJ/mol (13%). The reaction enthalpies moved by a mean of 0.1 kJ/mol (0.04%). That leaves out 1 whose repeat hadn't ended.", "products_less_reactants": {"enthalpy_at_298_K_kJ_per_mol": {"ωB97M-V": 36.1, "PBE0-D3(BJ)": 37.9, "r²SCAN-D4": 31.3, "ωB97M(2)": 27.5}, "agreement": "The 4 values agree on its sign. They span 10 kJ/mol, or 29% of ωB97M-V's.", "its_parts_kJ_per_mol": {"ωB97M-V electronic energy": 42.9, "spin–orbit shift": 0.0, "PBE0-D3(BJ) zero-point energy": -6.2, "heating to 298 K": -0.6}, "PBE0-D3(BJ)_entropy_at_298_K_J_per_mol_K": 210, "ωB97M-V_Gibbs_energy_at_1_bar_kJ_per_mol": {"298 K": -27, "500 K": -72, "700 K": -118}, "D3(BJ)_dispersion's_part_of_PBE0's_value_kJ_per_mol": 59.9}, "ceilings_on_the_rate": {"method": "A rough ceiling, as no path was searched: the equilibrium constant, times the rate at which the two products would rejoin if every collision of hard spheres 5 Å across did so, and at most kT/h. A barrier to rejoining, a change of spin or the need to line up makes the real rate lower, perhaps by powers of ten. It's the forward rate alone, in the high-pressure limit, so a small molecule at a reactor's pressure can be far slower, and a surface far faster. The rates aren't checked against measurements, and an error of 10 kJ/mol changes one 8-fold at 300 °C. The methods share their entropies, whose error can be tenfold too, and isn't in the spread.", "200 °C": "In every method it's at the cap that kT/h sets, 10^13.0 per s, so the energies don't limit it.", "300 °C": "In every method it's at the cap that kT/h sets, 10^13.1 per s, so the energies don't limit it.", "400 °C": "In every method it's at the cap that kT/h sets, 10^13.1 per s, so the energies don't limit it."}, "species": [{"species": "[B(OSiMe3)3]2", "name": "tris(trimethylsiloxy)borane dimer", "formula": "C18H54B2O6Si6", "spin": "singlet", "starts_relaxed": {"by the learned potential": 84, "by DFT, until clearly higher": 3}, "in_PBE0-D3(BJ)": {"bonds_to_the_centre": [{"ligand": "OSiMe3", "count": 6, "distances_Å": {"B–O": 1.363}, "bond_order": 1.07, "relaxed_force_constant_N_per_m": 585, "ligand's_intrinsic_charge_e": -0.22}], "angles_degrees": {"O–B–O": [119, 120, 121]}, "distance_between_the_centres_Å": 4.679, "bond_order_between_the_centres": 0.0, "centre's_charge_e": {"intrinsic": 0.66, "Bader": 2.4}, "dipole_moment_D": 0.3, "highest_filled_level_eV": -7.92, "orbital_gap_eV": 7.55, "zero_point_energy_kJ_per_mol": 1857.5, "entropy_at_298_K_J_per_mol_K": 1232, "strongest_harmonic_infrared_bands_[cm⁻¹,km/mol]": [[868, 1451], [903, 849], [1273, 628], [1374, 1092], [1390, 1954]], "atoms_Å": "B 0.000 0.000 0.000; C 1.110 3.961 -0.243; Si 0.118 2.589 -1.024; C -1.706 2.885 -0.771; C 0.544 2.419 -2.830; O 0.590 1.207 -0.231; H 0.910 4.918 -0.732; H 0.867 4.068 0.816; H 2.180 3.760 -0.325; H -2.302 2.093 -1.225; H -2.005 3.837 -1.216; H -1.947 2.923 0.294; H 0.062 3.199 -3.425; H 1.622 2.493 -2.985; H 0.219 1.450 -3.212; C 3.416 -0.296 0.973; Si 1.858 -0.675 1.924; C 1.462 0.705 3.115; C 2.007 -2.309 2.806; O 0.575 -0.869 0.883; H 3.638 -1.085 0.252; H 3.315 0.644 0.429; H 4.268 -0.210 1.651; H 0.533 0.504 3.654; H 2.258 0.830 3.853; H 1.347 1.649 2.578; H 2.827 -2.297 3.528; H 2.196 -3.114 2.093; H 1.087 -2.547 3.345; C 2.955 -0.347 -2.862; Si 2.045 -1.936 -3.201; C 2.014 -3.012 -1.681; C 2.822 -2.852 -4.630; O 0.507 -1.484 -3.659; H 2.488 0.203 -2.044; H 2.960 0.295 -3.745; H 3.992 -0.549 -2.584; H 1.500 -3.952 -1.886; H 1.505 -2.519 -0.852; H 3.035 -3.243 -1.364; H 2.835 -2.235 -5.531; H 3.853 -3.135 -4.403; H 2.264 -3.764 -4.849; B -0.530 -2.275 -4.055; C -0.340 0.397 -6.212; Si -1.899 -0.286 -5.449; C -2.602 0.871 -4.168; C -3.163 -0.645 -6.771; O -1.592 -1.754 -4.733; H -0.554 1.319 -6.759; H 0.410 0.615 -5.452; H 0.089 -0.318 -6.918; H -2.622 1.900 -4.534; H -2.003 0.844 -3.257; H -3.622 0.586 -3.904; H -3.476 0.273 -7.275; H -2.760 -1.322 -7.527; H -4.052 -1.111 -6.340; C -3.245 -4.554 -3.673; Si -1.503 -4.847 -4.270; C -1.454 -4.952 -6.131; C -0.789 -6.379 -3.487; O -0.505 -3.612 -3.776; H -3.278 -4.461 -2.586; H -3.650 -3.638 -4.105; H -3.894 -5.384 -3.961; H -0.432 -5.093 -6.490; H -2.056 -5.788 -6.495; H -1.847 -4.034 -6.574; H -1.371 -7.266 -3.748; H -0.785 -6.287 -2.398; H 0.240 -6.542 -3.814; C -2.876 -1.179 1.497; Si -2.248 -1.540 -0.225; C -3.625 -1.406 -1.471; C -1.466 -3.229 -0.288; O -1.157 -0.347 -0.631; H -3.326 -0.185 1.549; H -2.058 -1.223 2.219; H -3.632 -1.907 1.801; H -3.256 -1.590 -2.481; H -4.076 -0.411 -1.449; H -4.409 -2.137 -1.260; H -0.673 -3.313 0.456; H -2.215 -3.998 -0.080; H -1.035 -3.433 -1.270"}}, {"species": "B(OSiMe3)3", "name": "tris(trimethylsiloxy)borane", "formula": "C9H27BO3Si3", "spin": "singlet", "starts_relaxed": {"by the learned potential": 48, "by DFT, until clearly higher": 1}, "in_PBE0-D3(BJ)": {"bonds_to_the_centre": [{"ligand": "OSiMe3", "count": 3, "distances_Å": {"B–O": 1.364}, "bond_order": 1.07, "relaxed_force_constant_N_per_m": 586, "ligand's_intrinsic_charge_e": -0.22}], "angles_degrees": {"O–B–O": [120]}, "centre's_charge_e": {"intrinsic": 0.67, "Bader": 2.4}, "dipole_moment_D": 0.01, "highest_filled_level_eV": -8.01, "orbital_gap_eV": 7.66, "zero_point_energy_kJ_per_mol": 925.7, "entropy_at_298_K_J_per_mol_K": 721, "strongest_harmonic_infrared_bands_[cm⁻¹,km/mol]": [[769, 168], [865, 867], [901, 655], [1271, 324], [1385, 1778]], "atoms_Å": "B 0.000 0.000 0.000; C 1.702 -2.507 -1.789; Si 0.448 -1.268 -2.396; C -1.232 -2.058 -2.577; C 0.997 -0.496 -4.001; O 0.352 -0.004 -1.318; H 2.681 -2.040 -1.655; H 1.389 -2.925 -0.830; H 1.817 -3.329 -2.499; H -1.208 -2.866 -3.311; H -1.975 -1.328 -2.905; H -1.560 -2.473 -1.622; H 0.278 0.253 -4.339; H 1.965 -0.005 -3.885; H 1.093 -1.248 -4.787; C -2.363 -0.489 2.562; Si -0.808 -1.448 2.191; C -1.119 -3.283 2.284; C 0.572 -0.947 3.340; O -0.347 -1.166 0.617; H -2.180 0.583 2.468; H -3.165 -0.760 1.872; H -2.714 -0.688 3.578; H -1.432 -3.579 3.288; H -0.216 -3.844 2.033; H -1.905 -3.581 1.585; H 0.313 -1.160 4.380; H 1.492 -1.487 3.106; H 0.771 0.122 3.251; C 0.132 3.778 1.719; Si 0.371 2.715 0.208; C 2.143 2.766 -0.370; C -0.789 3.229 -1.159; O -0.005 1.170 0.701; H 0.355 4.826 1.503; H 0.788 3.455 2.530; H -0.898 3.721 2.077; H 2.822 2.438 0.419; H 2.279 2.111 -1.233; H 2.431 3.779 -0.661; H -1.830 3.172 -0.832; H -0.592 4.256 -1.475; H -0.668 2.576 -2.025"}}], "notes_on_the_results": {"remarks": ["The lowest dimer found is a loose pair, with no bonded bridge."]}, "run_times": ["search over shapes, conformers and spins, with the learned potential OrbMol-v2, 2 runs (43 to 86 atoms): 439 to 2,229 s each on 4 vCPUs (AMD EPYC).", "PBE0-D3(BJ) relaxations and vibrations, in the DFT code (86 atoms): 98 s on one H200.", "single points in four functionals, with PBE0's charges and bond orders, in the DFT code (86 atoms): 67 s on one H200.", "PBE0-D3(BJ) relaxations and vibrations, in the DFT code (43 atoms): 462 s on 16 vCPUs (AMD EPYC).", "single points in four functionals, with PBE0's charges and bond orders, in the DFT code (43 atoms): 347 s on 16 vCPUs (AMD EPYC)."]}